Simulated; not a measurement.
{"property": "core-level binding energies and their shifts (XPS)", "surface": "α-cristobalite SiO₂(101) with 4.9 single silanols per nm²", "species": "What this step leaves on the surface.", "step": "Co-reactant's ligand exchange, on α-cristobalite SiO₂(101) with 4.9 single silanols per nm²: first AlMe₃ monomer binds at O–H and loses Me as CH₄; and in this step N₂H₄ replaces the grafted group's Me with NHNH₂, releasing CH₄", "equation": "O–AlMe₂* + N₂H₄ → O–AlMe(NHNH₂)* + CH₄", "notation": "A star marks what is bound to the surface. The atoms before a grafted atom count the surface's hydrogens that its ligands have taken, and it may be bonded to more. Me is methyl.", "molecules": ["AlMe₃, trimethylaluminium (TMA)", "N₂H₄, hydrazine", "CH₄, methane"], "structure_from": "r²SCAN+rVV10 in our DFT code relaxed it, after a search with a learned potential. In that functional the step's energy is -1.49 eV, where a negative one is downhill. That doesn't show that the step occurs, and the product may have lower forms.", "series": ["Core levels after a step on several surfaces: first AlMe₃ monomer binds at X–H and loses Me as CH₄; and in this step N₂H₄ replaces the grafted group's Me with NHNH₂, releasing CH₄, changing the surface", "Core levels after a step on α-cristobalite SiO₂(101) with 4.9 single silanols per nm²: first MMe₃ binds at O–H and loses Me as CH₄; and in this step N₂H₄ replaces the grafted group's Me with NHNH₂, releasing CH₄, changing the central atom M", "Core levels after a step on α-cristobalite SiO₂(101) with 4.9 single silanols per nm²: first AlL₃ binds at O–H and loses L as HL; and in this step N₂H₄ replaces the grafted group's L with NHNH₂, releasing HL, changing the ligand L", "Core levels after a step on α-cristobalite SiO₂(101) with 4.9 single silanols per nm²: first a precursor of Al binds at O–H and loses Me as CH₄; and in this step N₂H₄ replaces the grafted group's Me with NHNH₂, releasing CH₄, changing the rest of the precursor", "Core levels after a step on α-cristobalite SiO₂(101) with 4.9 single silanols per nm²: first AlMe₃ monomer binds at O–H and loses Me as CH₄; and in this step HY replaces the grafted group's Me with Y, releasing CH₄, changing the molecule HY"], "slab": "The slab was cut from the bulk crystal, with two sheets of tetrahedra. Its lowest layers are held at the bulk's places, and their cut bonds are capped with H. Its top was annealed with the learned potential PET-MAD-S 1.6, and r²SCAN+rVV10 then chose among several forms. Here its cell has 64 O, 32 Si, 21 H, Al, C and 2 N in all, on 1.63 nm², which makes 0.61 of the added species per nm².", "definition": "A binding energy is the energy that takes one electron out of that atom's core shell, with the other electrons relaxed and the nuclei held, as in the main line of an X-ray photoelectron spectrum (XPS). It counts from the clean face's vacuum level, with the substrate's own lines held where they are on the clean face, as spectra are aligned in practice. A measured spectrum counts from the sample's Fermi level, and so lies several eV lower, so it's the distances between the lines here, the substrate's included, that compare with one. A shift is this line less the other, so that a positive one is a higher binding energy. Its initial-state part is the change in the depth of the shell's Kohn–Sham level without a hole, and its final-state part is the rest, which is negative where the hole is better screened. Satellites, multiplets and vibrations are left out.", "method": "Plane-wave PAW DFT in VASP 6.6.1, in r²SCAN, HSE06 and PBEsol, all on that one structure, with a cutoff of 450 eV, real-space projectors, Gaussian smearing of 0.05 eV, the Γ point, and the Coulomb kernel cut off across the vacuum. The PAW files are O, Si_GW, H, Al_GW, C and N_GW. Each energy is the difference of two self-consistent total energies, with and without the hole (ΔSCF). The hole is spherical and has no spin, and the rest of the core is frozen. The runs have no spin. The electron leaves the slab. Our own classical correction turns the thin slab, with a hole in every cell, into a thick solid with one hole. It treats the hole as a charge in a layered dielectric (after Komsa and Pasquarello, Phys. Rev. Lett. 110, 095505, 2013), whose permittivity is the slab's own answer to a field in r²SCAN. With a hole the bands' fillings are held, with few or no empty bands, so VASP's warnings of too few bands and of their order are expected. The energy is minimised until a step gains under 3 meV, or for at most 16 steps (twice, if those still gain over 30), in PBEsol from the ground state's orbitals, and then in each other functional from the last one's. That aims at the state which grows out of the ground state, though where the hole pulls an empty level down, electrons can drift into it. Charges are Bader's, from critic2, and count the hole's own. They're only a rough guide to a shift, since a hole makes its atom's basin swell, and the border between two atoms of one element moves easily. So a species' gain of Bader electrons overstates what the hole draws from the slab, most of all where its atom is bonded to the surface. A bond here is a distance within about 0.4 Å of the sum of two covalent radii. For H that is 0.3 Å, so a line's fragment may be named without an H that bridges to the surface.", "scale": "The calculation gives only differences, so each functional is made to match one measured line of each element, which no shift depends on: Al 2p3/2 at 72.7 eV from the Fermi level in aluminium (as given by Preobrajenski et al., 2021), with HSE06 made to match r²SCAN on AlCl3 gas instead; N 1s at 405.52 eV in NH3 gas (as given by Jana and Herbert, 2023); C 1s at 290.84 eV in CH4 gas (as given by Wang and Chong, 2025); O 1s at 539.9 eV in H2O gas (as given by Ozaki et al., 2016); Si 2p3/2 at 107.1 eV in SiH4 gas (our estimate from the 107.3 eV that Ozaki et al., 2016 give for Si 2p, which we take for the doublet's centre). ", "known_errors": "Our lab check was on OH, water and small molecules on oxides, half of them on TiO₂. r²SCAN missed 14 measured shifts between two lines of one element in one sample by 0.30 eV on average, or 11% of their mean size (HSE06 by 0.31 eV and PBEsol by 0.29 eV), and by 1.1 at most, and had the right sign in 14 of the 14 of 0.2 eV or more. It missed 4 distances between lines of unlike elements by 0.34 eV on average, or 0.16% (HSE06 by 0.26 eV and PBEsol by 0.53 eV), and by 0.5 at most. That met our own marks. It had no case like this one, with such a species on this sort of substrate, so these values' errors may be larger. The scale of Al is set in a metallic crystal, and carries over to other materials less well. On such scales r²SCAN's binding energies of gases were off from measurements by -0.1 to +0.1 eV for Sn, -1.2 to -0.3 eV for Ti, -1.1 to -0.3 eV for Cr, +0.3 to +0.4 eV for Fe and +0.2 to +0.9 eV for Co (at most 0.3%), and no other element was tested. A distance between such a line and another element's has that error too, and shifts between like compounds should be surer. On the molecules by which we chose the PAW files, r²SCAN's shifts differed on average from those of all-electron PySCF, whose whole core relaxes, by 0.15 eV for Al (6%; 6 molecules; 0.09 eV in the final-state part alone), 0.04 eV for N (1%; 8 molecules; 0.02 eV in the final-state part alone), 0.05 eV for C (1%; 10 molecules; 0.03 eV in the final-state part alone), 0.03 eV for O (2%; 8 molecules; 0.05 eV in the final-state part alone) and 0.18 eV for Si (7%; 6 molecules; 0.11 eV in the final-state part alone). In tests on a few insulators and semiconductors, a line moved by 0.03 eV on average and 0.16 at most with the holes twice as far apart, at the same coverage (21 holes, in PBEsol); by 0.03 eV on average and 0.10 at most with a thicker slab (9 holes, in PBEsol); by 0.01 eV on average and 0.08 at most with a finer k-mesh (15 holes, in PBEsol); by 0.03 eV on average and 0.13 at most with a cutoff of 600 eV and exact projectors (9 holes, in r²SCAN). Between our thin slabs of one compound, the distance of the substrate's own lines from each other varies by up to about 0.4 eV (0.7 in SrTiO₃). No shift of a surface species from a free molecule was checked against measurements, and such a one also has the error of the face's vacuum level. The lines are for this coverage, and include the field of the species in the other cells. In three PBEsol tests outside metals, a quarter of the coverage moved a line by 0.14 to 0.37 eV, or 14 to 27% of the species' change to the vacuum level. A line also depends on its structure: bonds 0.02 Å shorter moved one molecule's Hf 4f by 0.22 eV.", "doubts_on_the_structure": ["Each line's atom is described by its bonds in the structure that was used."], "substrate": {"about": "Its own lines are of a hole on one atom near the clean slab's middle, which is only 4 Å under its outermost atoms, moved by their initial-state shifts to the mean of that element's atoms there.", "binding_energy_eV": {"Si 2p3/2": {"r²SCAN": 108.64, "HSE06": 108.69, "PBEsol": 108.4}, "O 1s": {"r²SCAN": 537.97, "HSE06": 537.95, "PBEsol": 537.94}}, "electronic_permittivity_in_the_slab's_middle_in_r²SCAN": 2.2, "change_of_the_vacuum_level_from_the_clean_face's_in_r²SCAN_eV": -0.56}, "lines": [{"line": "Al 2p3/2", "atom": "Al1", "which_is": "Al in CH6AlN2, bonded to N and C, and to 2 O of the surface", "atoms_like_it_with_itself": 1, "bond_lengths_ang": {"N": [1.88], "C": [1.94], "surface O": [1.73, 1.9]}, "height_over_the_clean_face's_outermost_heavy_atom_ang": 0.8, "binding_energy_eV": {"r²SCAN": 79.6, "HSE06": 79.57, "PBEsol": 79.45}, "shifts": [{"from": "free AlMe3's Al bonded to 3 C", "eV": {"r²SCAN": 0.26, "HSE06": 0.27, "PBEsol": 0.13}, "initial-state_part_in_r²SCAN_eV": 0.91, "final-state_part_in_r²SCAN_eV": -0.65}], "in_r²SCAN": {"bader_charge_without_and_with_the_hole_e": [2.41, 2.71], "species'_gain_of_bader_electrons_with_the_hole": 0.26, "correction_for_the_hole's_images_already_included_eV": 2.16}}, {"line": "N 1s", "atom": "N2", "which_is": "N in CH6AlN2, bonded to 2 H and N, and to Si of the surface", "atoms_like_it_with_itself": 1, "bond_lengths_ang": {"H": [1.02, 1.02], "N": [1.45], "surface Si": [2.07]}, "height_over_the_clean_face's_outermost_heavy_atom_ang": 0.5, "binding_energy_eV": {"r²SCAN": 407.13, "HSE06": 407.18, "PBEsol": 407.14}, "shifts": [{"from": "free N2H4's N bonded to 2 H and N", "eV": {"r²SCAN": 1.17, "HSE06": 1.19, "PBEsol": 1.14}, "initial-state_part_in_r²SCAN_eV": 2.66, "final-state_part_in_r²SCAN_eV": -1.49}], "in_r²SCAN": {"bader_charge_without_and_with_the_hole_e": [-0.94, -1.03], "species'_gain_of_bader_electrons_with_the_hole": 0.16, "correction_for_the_hole's_images_already_included_eV": 2.11}}, {"line": "C 1s", "atom": "C3", "which_is": "C in CH6AlN2, bonded to 3 H and Al", "atoms_like_it_with_itself": 1, "bond_lengths_ang": {"H": [1.09, 1.09, 1.09], "Al": [1.94]}, "height_over_the_clean_face's_outermost_heavy_atom_ang": 2.4, "binding_energy_eV": {"r²SCAN": 289.32, "HSE06": 289.38, "PBEsol": 289.41}, "shifts": [{"from": "free AlMe3's C bonded to 3 H and Al", "eV": {"r²SCAN": -0.13, "HSE06": -0.1, "PBEsol": -0.14}, "initial-state_part_in_r²SCAN_eV": 0.39, "final-state_part_in_r²SCAN_eV": -0.52}], "in_r²SCAN": {"bader_charge_without_and_with_the_hole_e": [-0.72, -1.36], "species'_gain_of_bader_electrons_with_the_hole": 0.1, "correction_for_the_hole's_images_already_included_eV": 2.3}}, {"line": "N 1s", "atom": "N4", "which_is": "N in CH6AlN2, bonded to H, N and Al", "atoms_like_it_with_itself": 1, "bond_lengths_ang": {"H": [1.01], "N": [1.45], "Al": [1.88]}, "hydrogen_bonds": ["accepted from O, 1.87 Å from the H"], "height_over_the_clean_face's_outermost_heavy_atom_ang": 1.1, "binding_energy_eV": {"r²SCAN": 405.05, "HSE06": 405.11, "PBEsol": 405.13}, "shifts": [{"from": "free N2H4's N bonded to 2 H and N", "eV": {"r²SCAN": -0.91, "HSE06": -0.88, "PBEsol": -0.88}, "initial-state_part_in_r²SCAN_eV": 0.73, "final-state_part_in_r²SCAN_eV": -1.64}], "in_r²SCAN": {"bader_charge_without_and_with_the_hole_e": [-1.07, -0.97], "species'_gain_of_bader_electrons_with_the_hole": 0.17, "correction_for_the_hole's_images_already_included_eV": 2.15}}, {"line": "O 1s", "atom": "O5", "which_is": "surface O bonded to H and Si, and to Al of the species", "atoms_like_it_with_itself": 1, "bond_lengths_ang": {"H": [0.98], "Si": [1.74], "species Al": [1.9]}, "hydrogen_bonds": ["donated to O, 1.92 Å from the H"], "height_over_the_clean_face's_outermost_heavy_atom_ang": -0.1, "binding_energy_eV": {"r²SCAN": 539.42, "HSE06": 539.41, "PBEsol": 539.31}, "shifts": [{"from": "the substrate's own line", "eV": {"r²SCAN": 1.45, "HSE06": 1.45, "PBEsol": 1.37}, "initial-state_part_in_r²SCAN_eV": 1.32, "final-state_part_in_r²SCAN_eV": 0.13}], "in_r²SCAN": {"bader_charge_without_and_with_the_hole_e": [-1.55, -0.94], "correction_for_the_hole's_images_already_included_eV": 2.05}}, {"line": "Si 2p3/2", "atom": "Si6", "which_is": "surface Si bonded to 4 O, and to N of the species", "atoms_like_it_with_itself": 1, "bond_lengths_ang": {"O": [1.62, 1.64, 1.68, 1.74], "species N": [2.07]}, "height_over_the_clean_face's_outermost_heavy_atom_ang": -1.2, "binding_energy_eV": {"r²SCAN": 109.1, "HSE06": 109.16, "PBEsol": 108.81}, "shifts": [{"from": "the substrate's own line", "eV": {"r²SCAN": 0.45, "HSE06": 0.47, "PBEsol": 0.41}, "initial-state_part_in_r²SCAN_eV": 0.66, "final-state_part_in_r²SCAN_eV": -0.21}], "in_r²SCAN": {"bader_charge_without_and_with_the_hole_e": [3.23, 3.37], "correction_for_the_hole's_images_already_included_eV": 1.98}}, {"line": "O 1s", "atom": "O7", "which_is": "surface O bonded to Si, and to Al of the species", "atoms_like_it_with_itself": 1, "bond_lengths_ang": {"Si": [1.59], "species Al": [1.73]}, "height_over_the_clean_face's_outermost_heavy_atom_ang": -0.3, "binding_energy_eV": {"r²SCAN": 536.84, "HSE06": 536.8, "PBEsol": 536.85}, "shifts": [{"from": "the substrate's own line", "eV": {"r²SCAN": -1.13, "HSE06": -1.15, "PBEsol": -1.09}, "initial-state_part_in_r²SCAN_eV": -1.03, "final-state_part_in_r²SCAN_eV": -0.1}], "in_r²SCAN": {"bader_charge_without_and_with_the_hole_e": [-1.63, -0.89], "correction_for_the_hole's_images_already_included_eV": 2.03}}], "agreement_of_the_functionals": {"shifts_whose_sign_they_agree_on": 7, "shifts_whose_sign_they_disagree_on": 0, "their_mean_span": "0.07 eV, or 9% of the shifts' mean size"}, "clean_face's_top_atoms'_binding_energies_in_r²SCAN_eV": ["O bonded to H and Si, 0.3 Å deep: 538.52", "Si bonded to 4 O, 1.4 Å deep: 108.74", "O bonded to 2 Si, 1.3 Å deep: 538.13", "Si bonded to 4 O, 1.8 Å deep: 108.64", "O bonded to 2 Si, 1.9 Å deep: 538.04", "Si bonded to 4 O, 2.3 Å deep: 108.73", "O bonded to 2 Si, 2.9 Å deep: 537.98", "Si bonded to 4 O, 2.9 Å deep: 108.63"], "structure": {"about": "In Å, with z along the outward normal. The atoms with lines are numbered, and the rest of the species and the slab's nearest atoms follow.", "cell_ang": [[12.857, 0.0, 0.0], [-2.052, 12.692, 0.0], [0.0, 0.0, 22.0]], "atoms": ["Al1 0.00 0.00 0.00", "N2 1.73 2.10 -0.39", "C3 -0.09 -1.17 1.55", "N4 0.45 1.81 0.23", "O5 1.62 -0.29 -0.95", "Si6 2.10 0.95 -2.08", "O7 -1.29 -0.15 -1.15", "H -0.99 -1.00 2.14", "H -0.12 -2.22 1.24", "H 0.76 -1.05 2.22", "H 0.46 2.22 1.16", "H 2.50 1.99 0.27", "H 1.75 3.06 -0.72", "H 1.82 -1.22 -1.18", "Si -1.63 -0.73 -2.59", "O 0.80 1.72 -2.65", "O 3.50 1.81 -2.12", "O 2.42 -0.16 -3.29", "H -0.97 2.80 -0.47", "O -0.78 -2.11 -2.81", "O -1.20 0.35 -3.74", "O -3.17 -1.17 -2.84", "O -1.72 3.36 -0.79", "O 2.25 -3.09 -1.22", "O 2.24 5.28 -2.79", "Si -0.37 1.74 -3.75", "Si 4.50 2.62 -3.11", "Si 3.39 -1.36 -3.73", "H 3.15 -3.13 -0.85", "O -0.28 5.13 -2.16", "O 4.57 -1.43 -2.62", "O 4.01 2.45 -4.64"]}, "run_times": ["the ground state of a slab in VASP, in PBEsol and then r²SCAN and then HSE06, with its answer to a field (121 atoms): 2,123 s on 16 vCPUs (Intel Xeon).", "a core hole of a slab in VASP, in PBEsol and then r²SCAN and then HSE06, 7 runs (121 atoms): 507 to 735 s each on 16 vCPUs (AMD EPYC, Intel Xeon)."]}